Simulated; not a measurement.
{"formula": "EuCuOTe", "space_group": "P4/nmm", "property": "band gap", "method": {"name": "HSE06, without phonons or spin–orbit coupling", "program": "dft", "known_error": "In our tests HSE06 left no gap in two magnets that are measured to have one of about 1 eV or more."}, "notes": ["The calculation keeps the crystal's symmetry, so it could miss a gap that needs orbitals or charges to order, or atoms to pair.", "The remaining notes are on the crystal's structure and ground state.", "r²SCAN can make the volume of a compound of divalent Eu 5% too small. It also binds trivalent Eu too weakly, by about 0.6 eV for each Eu atom beyond its usual error, in our test against measurement.", "r²SCAN can choose the wrong magnetic order in a metal."], "caution": "The crystal's structure or ground state is in some doubt; see the notes after the results.", "structure": {"origin_choice": 2, "cell": {"a": 4.065, "c": 9.797}, "sites": [["Eu", "2c", 0.25, 0.25, 0.3885], ["Cu", "2a", 0.75, 0.25, 0], ["O", "2b", 0.75, 0.25, 0.5], ["Te", "2c", 0.25, 0.25, 0.8307]], "relaxed_in": "r²SCAN", "starting_structure": "a calculated one, made by putting other elements into a structure from the Materials Project or the Crystallography Open Database and relaxing it with the learned potential PET-OMat"}, "values": {"band_gap_eV": 0.0}, "ground_state": {"method": "r²SCAN", "program": "dft", "energy_above_hull_meV_per_atom": 0, "band_gap_eV": 0.0, "band_gap_with_spin_orbit_eV": 0.0, "magnetic_order": "antiferromagnetic", "kind_of_order_is_decided_in_this_method": false}, "notes_on_the_results": {"notes": ["The remaining notes are on the crystal's structure and ground state.", "Its Eu has a moment of about 6 μB, which marks it as trivalent, or nearly so. The real trivalent ion has no moment in its ground state, since its orbital moment, which is left out here, cancels its spin. r²SCAN also puts its one empty majority-spin 4f level at or just above the Fermi level, which closes any real gap or makes it far too narrow.", "The magnetic order is undecided, since the lowest states are too close to rank with confidence.", "r²SCAN puts europium's filled 4f states too high, which often closes a gap. In that functional the crystal's electrons nearly fill whole bands, so the real one may well be a semiconductor."]}, "run_times": {"this_property": ["HSE06 single point with band energies (16 atoms, 50 k-points, bands at 9 k-points, spin-polarised): 5.8 min on 16 vCPUs (Intel Xeon).", "HSE06 single point with band energies (16 atoms, 50 k-points, bands at 9 k-points, spin-polarised): 2.4 min on 32 vCPUs (Intel Xeon).", "PBEsol+U single point (16 atoms, 16 k-points, spin-polarised): 20 s on 4 vCPUs (Intel Xeon).", "PBEsol+U search for the lowest filling of the orbitals (16 atoms, 16 k-points, spin-polarised, light settings): 8.1 min on 4 vCPUs (Intel Xeon).", "PBEsol+U single point (16 atoms, 16 k-points, spin-polarised): 95 s on 4 vCPUs (Intel Xeon).", "Together these used 3.5 vCPU-hours."]}}